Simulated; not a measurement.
{"formula": "C12H17BrO2", "space_group": "P-1", "property": "spin–orbit splittings at the band edges", "method": {"name": "r²SCAN with spin–orbit coupling", "program": "dft", "known_error": "In our tests on 11 semiconductors with no atom heavier than tellurium, r²SCAN's split-off energies were typically 5% under the measured ones (in Carrier and Wei, arXiv:cond-mat/0403409), while its gaps are usually too narrow, and its spin splittings have had only one test against measurement (Sakano et al., arXiv:1205.3005)."}, "notes": ["The bands, and so the gap, were made self-consistent with spin–orbit coupling, with no atom moved.", "The crystal has an inversion, which with time reversal keeps every level twofold, so no band's spins are split.", "Coordinates of k are in the reciprocal axes of the conventional cell.", "The remaining notes are on the crystal's structure and ground state.", "In a crystal of molecules, the gap in r²SCAN+rVV10 was typically 35 to 45% narrower than by G₀W₀ in our tests."], "values": {"r²SCAN_gap_without_the_coupling_eV": 3.12, "r²SCAN_gap_with_the_coupling_eV": 3.12, "valence_top_at": "near k = (0.5, 0, 0.08)", "conduction_bottom_at": "near k = (0.49, −0.03, 0.51)", "valence_spin_splitting_meV": 0, "valence_spin_splitting_coefficient_α_eV_Å": 0, "conduction_spin_splitting_meV": 0, "conduction_spin_splitting_coefficient_α_eV_Å": 0}, "structure": {"cell": {"a": 5.465, "b": 7.194, "c": 14.385, "alpha": 89.11, "beta": 87.83, "gamma": 78.79}, "sites": [["C", "2i", 0.0168, 0.3066, 0.2592], ["C", "2i", 0.0546, 0.6731, 0.8436], ["C", "2i", 0.0915, 0.1469, 0.1076], ["C", "2i", 0.2212, 0.6286, 0.4552], ["C", "2i", 0.2214, 0.9579, 0.3989], ["C", "2i", 0.2248, 0.0242, 0.1857], ["C", "2i", 0.2732, 0.1722, 0.2556], ["C", "2i", 0.358, 0.096, 0.3496], ["C", "2i", 0.3685, 0.7518, 0.3975], ["C", "2i", 0.4211, 0.6669, 0.299], ["C", "2i", 0.4192, 0.2291, 0.7617], ["C", "2i", 0.4613, 0.8884, 0.1573], ["H", "2i", -0.0288, 0.0708, 0.0708], ["H", "2i", 0.0024, 0.5461, 0.8745], ["H", "2i", 0.0218, 0.4416, 0.2915], ["H", "2i", 0.0354, 0.6387, 0.4274], ["H", "2i", 0.0369, 0.963, 0.3708], ["H", "2i", 0.1163, 0.7605, 0.7003], ["H", "2i", 0.0937, 0.9441, 0.2186], ["H", "2i", 0.1994, 0.9997, 0.4719], ["H", "2i", 0.2001, 0.675, 0.5274], ["H", "2i", 0.256, 0.6576, 0.8505], ["H", "2i", 0.2284, 0.1833, 0.0565], ["H", "2i", 0.2452, 0.6623, 0.2666], ["H", "2i", 0.315, 0.4801, 0.4534], ["H", "2i", 0.4149, 0.2475, 0.2261], ["H", "2i", 0.4014, 0.0421, 0.8788], ["H", "2i", 0.4519, 0.2488, 0.5711], ["H", "2i", 0.5242, 0.5214, 0.3074], ["O", "2i", 0.2022, 0.23, 0.7454], ["O", "2i", 0.4659, 0.8548, 0.6147], ["Br", "2i", 0.3899, 0.7017, 0.0667]], "relaxed_in": "r²SCAN+rVV10", "starting_structure": "a measured one from the Crystallography Open Database"}, "ground_state": {"method": "r²SCAN+rVV10", "program": "dft", "energy_above_hull_meV_per_atom": 139, "magnetic_order": "none"}, "notes_on_the_results": {"notes": ["Without the coupling, neither edge is a threefold level that lies clear of the other bands, so no split-off energy is given.", "The remaining notes are on the crystal's structure and ground state.", "Its volume ends 8% smaller than in the measured structure from which it began. The calculation leaves out thermal and zero-point expansion."]}, "run_times": {"this_property": ["r²SCAN single point, 2 runs (64 atoms): 9 s (24 k-points) and 18 s (80 k-points) on 16 vCPUs (AMD EPYC).", "r²SCAN single point with band energies, 3 runs (64 atoms, 24 k-points): from 12 s (bands at 15 k-points) to 19 s (bands at 76 k-points) on 16 vCPUs (AMD EPYC), summing to 47 s.", "r²SCAN+SOC single point with band energies (64 atoms, 24 k-points, with a search for the band edges over many further k-points): 21 s on 16 vCPUs (AMD EPYC).", "Together these used 25 vCPU-minutes."]}}